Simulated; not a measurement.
{"formula": "Sc2AsTe", "space_group": "R-3m", "property": "phonon-limited electrical resistivity", "method": {"name": "Harmonic phonons and their coupling to the electrons by linear response in PBEsol, with spin–orbit coupling, and then the Boltzmann equation, whose result our own script scales to the converged plasma energy", "program": "dft", "known_error": "In our tests on 16 heavy metals it gave 0.6 to 1.3 times the measured resistivities, and typically 0.85 times."}, "notes": ["The mesh of phonons stands for a supercell 11 Å wide. The electrons' smearing of 0.4 eV, with which the phonons were calculated, can hide a weak charge-density wave. For the sums over the Fermi surface, the phonons and their coupling were interpolated onto a much denser mesh.", "The resistivity that is given without an axis is the inverse of the conductivity's mean over directions, the mean free path is a mean too, and the plasma energy a root mean square.", "In our tests on 19 superconductors, which were without spin–orbit coupling, λ in PBEsol missed the value inferred from experiment by a factor of 1.4 on average.", "It's in PBEsol since we don't run r²SCAN's linear response with spin–orbit coupling."], "caution": "Some of these results are doubtful; see the notes after them.", "values": {"resistivity_300K_microohm_cm": 22, "resistivity_by_axis_300K_microohm_cm": {"a": 18, "c": 42}, "resistivity_rise_300K_percent_per_K": 0.37, "resistivity_77K_microohm_cm": 3.0, "resistivity_of_8nm_wire_along_best_of_three_axes_300K_microohm_cm": 35, "current_weighted_mean_free_path_300K_nm": 8.1, "drude_lifetime_300K_fs": 15, "electronic_thermal_conductivity_by_wiedemann_franz_300K_W_per_m_K": 33, "plasma_energy_eV": 3.9, "plasma_energy_by_axis_eV": {"a": 4.3, "c": 2.7}, "root_mean_square_fermi_speed_1e6_m_per_s": 0.53, "states_of_both_spins_at_fermi_level_per_eV_per_atom": 0.46, "electron_phonon_coupling_lambda": 0.25, "transport_electron_phonon_coupling": 0.3, "phonon_energy_below_which_half_of_the_transport_coupling_lies_meV": 23, "phonon_energy_below_which_half_of_the_resistivity_at_77K_lies_meV": 15}, "structure": {"cell": {"a": 3.982, "c": 20.041}, "sites": [["Sc", "6c", 0, 0, 0.2621], ["As", "3a", 0, 0, 0], ["Te", "3b", 0, 0, 0.5]], "relaxed_in": "r²SCAN", "starting_structure": "a calculated one from the Alexandria database"}, "ground_state": {"method": "r²SCAN", "program": "dft", "energy_above_hull_meV_per_atom": 38, "magnetic_order": "none"}, "notes_on_the_results": {"notes": ["The values aren't for the structure given, but for the one to which it relaxes again in PBEsol without spin–orbit coupling, where its volume is 3.8% smaller.", "In μΩ cm, the resistivity is 1207 times the transport coupling, λ_tr, over the square of the plasma energy in eV, times 0.94 for how fully 300 K excites the phonons, and times 0.99 for the rest: the current favours the states that scatter least, and the bands change within kT of the Fermi level. The rise with temperature and the value at 77 K are by Ziman's formula, which at 77 K lay 10 to 80% above the full Boltzmann equation in our tests.", "The wire is a square one along a, the best of three directions at right angles, whose walls scatter every electron diffusely. Wires in other directions may differ: in our two tests on cubic metals, they gave up to 7% more in NiAl, and about twice as much in ReO₃.", "The mean free path isn't scaled to the converged plasma energy, and its convergence with the mesh for the Fermi surface wasn't checked. With an eighth of the points on the mesh for the Fermi surface, the resistivity comes out 2% lower, and the wire's differs by 1%. The full mesh's density of states is within 3% of the converged one. The phonons' own mesh wasn't refined. At q = (0, 0, 1.5) and q = (0.5, 0, 0.5) in the reciprocal axes of the cell that is given, where a distortion would double the primitive cell, the phonons are merely interpolated, so an instability there could be missed.", "The remaining notes are on the crystal's structure and ground state.", "The crystal lies 38 meV per atom above another structure of this formula, one built by analogy with a form of Sc₂AsSe, in space group P6_3/mmc."]}, "run_times": {"this_property": ["PBEsol single point (4 atoms, 108 k-points): 5 s on 4 vCPUs (Intel Xeon).", "PBEsol relaxation (4 atoms, 500 k-points, 5 steps): 10 s on 4 vCPUs (Intel Xeon).", "PBEsol relaxation (4 atoms, 2,916 k-points, 5 steps): 10 s on 16 vCPUs (Intel Xeon).", "PBEsol+SOC DFPT electron–phonon coupling with its ground state, Boltzmann resistivity and Eliashberg equations (4 atoms, 432 k-points, 16-point q-mesh, 8,192-point fine k- and q-mesh): 31 min on 60 vCPUs (Intel Xeon).", "Together these used 31 vCPU-hours."]}}